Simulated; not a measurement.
{"property": "migration barrier of a dopant or an impurity", "host": "TiO2", "host_structure": "anatase", "guest": "La", "defect": "interstitial La", "charge": 3, "unpaired_electrons": 0, "choice_of_charge": "Only this charge was tried. It needn't be the stable one at a given Fermi level.", "definition": "The highest point of the lowest path that was found on which the guest can travel without end in at least one direction, counted from the defect's lowest form (a form is a relaxed local minimum), at a fixed charge and spin. As for diffusion in equilibrium, the path needn't pass through that form, though a guest that starts there has to get out of it first. The guest may take a host atom's site while that atom stays beside it (within 3.3 Å for the lowest form, unless the path has a lower one, and about 4.7 Å on the way, or 0.3 Å more in the larger cell). It leaves out the energy to form the defect, and any trapping at others.", "method": "Plane-wave PAW DFT in our DFT code, on the host's r²SCAN lattice, with the supercell fixed and all atoms free. Forms were relaxed from many starts and joined by climbing-image elastic bands, in r²SCAN at 420 eV, in 96 sites with one mean-value k-point. The search then went on from its low forms and hops in 216 sites with one mean-value k-point. In all it took 200 relaxations and 201 bands in r²SCAN. r²SCAN's barrier is from single points on the deciding structures, at 520 eV with 2×2×2 k-points. HSE06's adds to each of those the change from r²SCAN to HSE06 in the 96-site cell, where both relaxed the forms and the bands. HSE06 had no search of its own. The barrier has no spin polarisation. Single points at 420 eV, with the searches' k-points, then tested the lowest form and the highest saddle against r²SCAN's triplet and, if that lay under 2.5 eV above, against a start with opposite spins. Warnings about magnetism can come from those. A charged cell has a uniform background, and no correction, which would nearly cancel in a barrier. There is no zero-point, thermal, spin–orbit or added dispersion term.", "known_errors": "Against measured barriers of interstitials, r²SCAN missed 13 in covalent semiconductors, mostly silicon, by 0.11 eV on average (at worst 0.75 too low); 5 of H, Li and He in TiO₂, SnO₂ and In₂O₃ by 0.42 eV on average (at worst 1.15 too low); and 10 loosely measured ones, most in nitrides, by 0.43 eV on average (at worst 1.15 too low). HSE06 did about as well. None was of a halogen or in HfO₂, ZrO₂ or Al₂O₃, and a measured barrier can include trapping or be along a harder direction. The search can miss a lower form or path. A second one, with other random starts and twice the effort, moved 3 of 97 barriers by over 0.1 eV. VASP, on the same structures, came within 0.02 eV of 18 r²SCAN barriers of closed-shell defects in hosts with a gap, on average, and 0.11 at worst.", "migration_barrier_eV": {"r2SCAN": 1.38, "HSE06": 1.71}, "r2SCAN_barrier_is_for_travel": "within the (0 0 1) plane", "directions": {"about": "These are r²SCAN's as relaxed, and those by extent count from form A. Directions and planes are in the conventional cell, and stand for their equivalents, which together may span more dimensions than one path does. All but the lowest had a lighter search, and so are upper bounds.", "r2SCAN_barriers_by_extent_of_travel_eV": {"within the (0 0 1) plane": 1.38, "in all three dimensions": 1.71}, "if_it_never_rests_on_a_host_site": {"r2SCAN_barrier_eV": 1.44, "from_a_form_whose_r2SCAN_energy_is_eV": 0.12, "which_is": "La 0.6 Å from a site of Ti, with a displaced Ti atom 3.3 Å from it. Nearest to the guest are 6 O at 2.18 to 2.45 Å."}}, "path": {"about": "Structures and energies here are r²SCAN's as relaxed, before the final single points, and energies count from form A. A letter stands for all of a form's copies by symmetry, and a hop may be taken either way. Up to five of the lowest forms are listed, with those on the path. Other atoms than those named may lie well off their sites.", "forms": {"A": {"r2SCAN_energy_eV": 0.0, "is": "La 0.5 Å from a site of Ti, with a displaced Ti atom 3.2 Å from it. Nearest to the guest are 6 O at 2.21 to 2.44 Å."}, "B": {"r2SCAN_energy_eV": 0.12, "is": "La 0.6 Å from a site of Ti, with a displaced Ti atom 3.3 Å from it. Nearest to the guest are 6 O at 2.18 to 2.45 Å."}, "C": {"r2SCAN_energy_eV": 0.53, "is": "La between the sites, with a displaced Ti atom 3.6 Å from it. Nearest to the guest are 7 O at 2.19 to 2.69 Å."}, "D": {"r2SCAN_energy_eV": 0.56, "is": "La between the sites, with a displaced Ti atom 3.2 Å from it. Nearest to the guest are 7 O at 2.16 to 2.59 Å."}, "E": {"r2SCAN_energy_eV": 0.61, "is": "La between the sites, with a displaced Ti atom 3.1 Å from it. Nearest to the guest are 7 O at 2.15 to 2.57 Å."}, "F": {"r2SCAN_energy_eV": 0.65, "is": "La between the sites, with a displaced Ti atom 3.5 Å from it. Nearest to the guest are 8 O at 2.26 to 2.75 Å."}, "G": {"r2SCAN_energy_eV": 0.74, "is": "La between the sites. Nearest to the guest are 5 O at 2.27 to 2.32 Å and 4 O at 2.72 Å."}, "H": {"r2SCAN_energy_eV": 0.75, "is": "La between the sites, with a displaced Ti atom 4.1 Å from it. Nearest to the guest are 7 O at 2.20 to 2.74 Å."}, "I": {"r2SCAN_energy_eV": 0.76, "is": "La between the sites, with a displaced Ti atom 3.5 Å from it. Nearest to the guest are 1 O at 2.19 Å and 6 O at 2.45 to 2.64 Å."}, "J": {"r2SCAN_energy_eV": 0.82, "is": "La between the sites. Nearest to the guest are 8 O at 2.21 to 2.69 Å."}, "K": {"r2SCAN_energy_eV": 0.82, "is": "La between the sites, with a displaced Ti atom 4.0 Å from it. Nearest to the guest are 7 O at 2.20 to 2.67 Å."}}, "hops": [{"hop": 1, "between": ["A", "C"], "largest_moves": "Ti by 2.0 Å and La by 1.6 Å", "r2SCAN_energies_along_it_eV": [0.0, 0.08, 0.26, 0.56, 0.75, 1.02, 1.38, 0.98, 0.7, 0.53], "is_the_highest": true}, {"hop": 2, "between": ["I", "C"], "largest_moves": "Ti by 0.8 Å", "r2SCAN_energies_along_it_eV": [0.76, 0.82, 0.72, 0.58, 0.53]}, {"hop": 3, "between": ["I", "K"], "largest_moves": "Ti by 1.4 Å", "r2SCAN_energies_along_it_eV": [0.76, 0.82, 1.01, 1.17, 0.97, 0.82]}, {"hop": 4, "between": ["K", "H"], "largest_moves": "Ti by 0.7 Å and O by 0.6 Å", "r2SCAN_energies_along_it_eV": [0.82, 0.98, 0.89, 0.86, 0.75]}, {"hop": 5, "between": ["J", "H"], "largest_moves": "Ti by 1.4 Å", "r2SCAN_energies_along_it_eV": [0.82, 0.99, 1.31, 1.08, 0.83, 0.75]}, {"hop": 6, "between": ["J", "F"], "largest_moves": "O by 0.9 Å and Ti by 0.7 Å", "r2SCAN_energies_along_it_eV": [0.82, 0.91, 1.0, 0.81, 0.65]}, {"hop": 7, "between": ["F", "J"], "largest_moves": "Ti by 0.9 Å", "r2SCAN_energies_along_it_eV": [0.65, 0.75, 0.87, 0.84, 0.82]}, {"hop": 8, "between": ["A", "D"], "largest_moves": "La by 1.4 Å and Ti by 1.1 Å", "r2SCAN_energies_along_it_eV": [0.0, 0.09, 0.39, 0.82, 0.61, 0.56]}, {"hop": 9, "between": ["D", "B"], "largest_moves": "La by 1.5 Å and Ti by 1.4 Å", "r2SCAN_energies_along_it_eV": [0.56, 0.7, 0.87, 0.83, 0.56, 0.24, 0.12]}, {"hop": 10, "between": ["B", "B"], "largest_moves": "Ti by 0.8 Å", "r2SCAN_energies_along_it_eV": [0.12, 0.25, 0.39, 0.36, 0.12]}], "a_sequence_of_hops_that_repeats": [1, 2, 3, 4, 5, 6, 7, 5, 4, 3, 2, 1, 8, 9, 10, 9, 8], "at_the_highest_saddle": "Nearest to the guest are 9 O at 2.21 to 2.76 Å."}, "r2SCAN_as_relaxed_by_sites_in_the_supercell_eV": {"96": 1.31, "216": 1.38, "96, for the larger cell's form and saddle": 1.32}, "structures": {"about": "The cells are the host's r²SCAN ones. The atoms are those within 4.5 Å of the guest, in Å from it, as r²SCAN relaxed them. The saddle needn't lie beside the lowest form.", "space_group": "I4_1/amd (141)", "conventional_cell_ang": [[3.778, 0.0, 0.0], [0.0, 3.778, 0.0], [0.0, 0.0, 9.583]], "supercell_ang": [[0.0, 11.334, -9.583], [-11.334, 0.0, -9.583], [-11.334, 0.0, 9.583]], "lowest_form": ["La 0.00 0.00 0.00", "O 2.08 0.01 0.74", "O -0.47 -2.11 -0.68", "O -0.47 2.11 -0.67", "O -0.55 0.00 2.20", "O -0.52 0.00 -2.37", "O -2.42 0.00 -0.32", "Ti -2.35 0.00 -2.13", "Ti 1.77 0.00 2.66", "Ti -0.39 -2.17 -2.58", "Ti -0.39 2.17 -2.58", "Ti -2.28 0.00 2.58", "Ti 3.57 0.00 -0.26", "O 1.39 -1.88 2.82", "O 1.39 1.88 2.82", "O 1.41 -1.94 -2.91", "O 1.41 1.94 -2.91", "O 3.27 0.00 -2.13", "Ti -0.48 -3.87 -0.07", "Ti -0.48 3.87 -0.07", "O 3.41 -1.91 -0.55", "O 3.42 1.91 -0.56", "O 1.43 -3.76 0.34", "O 1.43 3.77 0.34", "O -2.39 -1.77 -2.80", "O -2.39 1.77 -2.80", "O -2.44 -1.91 2.78", "O -2.44 1.91 2.78", "O -0.48 -3.76 1.89", "O -0.48 3.76 1.89", "Ti -4.37 0.00 -0.04", "O 3.50 0.00 2.72", "O -2.37 -3.79 0.34", "O -2.37 3.79 0.34"], "highest_saddle": ["La 0.00 0.00 0.00", "O 0.88 0.21 2.02", "O -1.78 -0.05 -1.46", "O 2.06 -0.08 -1.30", "O -1.54 1.92 0.35", "O -1.46 -2.01 0.38", "O 0.20 1.82 -1.84", "O 0.19 -1.93 -1.83", "O 1.99 1.86 0.41", "O 1.89 -1.94 0.55", "Ti -1.66 2.14 -1.56", "Ti -1.66 -2.22 -1.51", "Ti 2.42 -0.77 1.90", "Ti 2.21 1.85 -1.45", "Ti 2.19 -1.91 -1.53", "O -1.71 0.00 2.94", "Ti -3.44 -0.03 -0.71", "Ti -0.06 -0.01 3.60", "O -3.66 -0.05 1.11", "O 0.21 3.75 1.39", "Ti -1.66 3.71 0.95", "O 0.23 -3.92 1.41", "O 0.15 -0.04 -4.19", "Ti -1.65 -3.81 0.97", "Ti 2.08 3.63 0.93", "O -3.59 1.68 -1.63", "O 0.10 -1.92 3.83", "Ti 0.25 1.87 -3.85", "O -3.58 -1.76 -1.57", "Ti 0.20 -1.95 -3.85", "O 0.15 1.88 3.90", "O 4.03 -0.05 1.62", "O -1.74 1.98 -3.47", "O -1.75 -2.07 -3.45", "O -1.79 3.87 -1.12", "O 2.13 3.76 -1.07", "O 2.47 -0.59 3.66", "O 2.10 1.90 -3.48", "O -1.82 -3.95 -1.09", "O 2.13 -3.83 -0.99", "O 2.10 -1.99 -3.44"]}, "warnings_in_any_run_including_those_set_aside": {"cutoff_below_recommended": "The cutoff of 420 eV is below the recommended 500 eV.", "neb_end_point": "The last end point is at least 0.055 eV higher than another geometry on the same side of the energy maximum, so the barrier from this end point is underestimated.", "barrier_in_doubt": "The path is highest at an end point, so it has no barrier, to the accuracy of force_tolerance.", "lost_moment": "An atom or the cell lost its initial magnetic moment."}, "run_times": ["a first look at one charge, with several r²SCAN relaxations side by side, in our DFT code (97 atoms): 223 s on 16 vCPUs (AMD EPYC).", "a stretch of the search, which is many r²SCAN relaxations and elastic bands, in our DFT code, 8 runs (97 to 217 atoms): 2,473 to 6,600 s each on 16 vCPUs (AMD EPYC).", "r²SCAN single point, in our DFT code, 2 runs (97 atoms): 23 to 25 s each on 16 vCPUs (AMD EPYC).", "r²SCAN single point, at the higher cutoff and on the finer mesh, in our DFT code, 6 runs (217 atoms): 224 to 268 s each on 16 vCPUs (AMD EPYC).", "relaxations in r²SCAN and then in HSE06, in our DFT code, 2 runs (97 atoms): 119 to 120 s each on 16 vCPUs (AMD EPYC).", "elastic bands in r²SCAN and then in HSE06, with their ends' relaxations, in our DFT code, 4 runs (97 atoms): 496 to 820 s each on 16 vCPUs (AMD EPYC).", "HSE06 single point, in our DFT code (97 atoms): 82 s on 16 vCPUs (AMD EPYC).", "r²SCAN single points that test a closed shell against spin-polarised states, in our DFT code, 3 runs (97 to 217 atoms): 62 to 295 s each on 16 vCPUs (AMD EPYC)."]}